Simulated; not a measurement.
{"formula": "TeO2", "space_group": "P4_12_12", "property": "a dopant's or impurity's charge states, levels and formation energy", "of": {"defect": "interstitial Pt"}, "series": ["Guests between the atoms in TeO2 (P4_12_12)", "Pt between the atoms in different crystals"], "results": {"r²SCAN": {"method": {"name": "r²SCAN supercell at one k-point, searched from several starting structures in PBEsol, corrected for its size, and set against HSE06's band edges", "program": "VASP 6.6.1 for the supercells and the alignment of the band edges, and our DFT code for the host's permittivities, gap in HSE06 and competing phases, with our own scripts for the search, the relaxations and the size correction", "known_error": "As it's run here, against 10 measured levels of interstitials (all in Si or Ge), this method was 0.08 eV off on average, or 7% of the gap (18% at worst), where guessing mid-gap is 27% off. Any that it didn't find in the gap (2) count as at its edge. That passed our mark. As it's run here, against 33 measured levels of 4d and 5d metals on a site (21 in Si or Ge), this method was 0.18 eV off on average, or 14% of the gap (35% at worst), and mostly too high, where guessing mid-gap is 26% off. Any that it didn't find in the gap (5) count as at its edge. That passed our mark. The tests of the method as it's run here weren't blind: the calculation, and our rules for which values count, were refined after results on those cases had been seen, though nothing was fitted to them. Formation energies were checked only for 8 interstitial 3d metals in Si, and were 0.43 eV (16%) from measured ones on average, and mostly too low.", "formation_energies": "They are VASP's, and aren't shifted to our DFT code's, since no repeat in that code gave one. Only one of the host's elements is set by our DFT code's formation energy of the host. VASP's PAW files here are lighter, and on 247 binary compounds such files' formation energies differed from our DFT code's by 2% on average, but by up to 0.6 eV an ion in oxides."}, "values": {"stable_charges": null, "transition_levels": null, "formation_energy_with_fermi_level_at_valence_band_top_eV": null, "formation_energy_with_fermi_level_in_mid_gap_eV": null}}, "HSE06": {"method": {"name": "HSE06 supercell at one k-point, with the atoms relaxed from where r²SCAN left them after a search in PBEsol, and corrected for its size", "program": "Our DFT code, after the semilocal runs in VASP 6.6.1, with our own scripts for the search, the relaxations and the size correction", "known_error": "As it's run here, against 9 measured levels of interstitials (all in Si or Ge), this method was 0.13 eV off on average, or 12% of the gap (28% at worst), where guessing mid-gap is 26% off. Any that it didn't find in the gap (2) count as at its edge. That missed our pass mark, since it lacked over a fifth of the levels. It gave no value for 1 more. As it's run here, against 33 measured levels of 4d and 5d metals on a site (21 in Si or Ge), this method was 0.12 eV off on average, or 10% of the gap (32% at worst), and mostly too high, where guessing mid-gap is 26% off. Any that it didn't find in the gap (6) count as at its edge. That passed our mark. The tests of the method as it's run here weren't blind: the calculation, and our rules for which values count, were refined after results on those cases had been seen, though nothing was fitted to them."}, "values": {"stable_charges": null, "transition_levels": null}}, "DD-RSH-CAM": {"method": {"name": "DD-RSH-CAM supercell at one k-point, with the atoms relaxed from where r²SCAN left them after a search in PBEsol, and corrected for its size", "program": "Our DFT code, after the semilocal runs in VASP 6.6.1, with our own scripts for the search, the relaxations and the size correction", "known_error": "As it's run here, against 9 measured levels of interstitials (all in Si or Ge), this method was 0.23 eV off on average, or 20% of the gap (54% at worst), and mostly too high, where guessing mid-gap is 26% off. Any that it didn't find in the gap (2) count as at its edge. That missed our pass mark, since it lacked over a fifth of the levels. It gave no value for 1 more. As it's run here, against 31 measured levels of 4d and 5d metals on a site (21 in Si or Ge), this method was 0.17 eV off on average, or 13% of the gap (32% at worst), and mostly too high, where guessing mid-gap is 25% off. Any that it didn't find in the gap (6) count as at its edge. That passed our mark. It gave no value for 2 more. The tests of the method as it's run here weren't blind: the calculation, and our rules for which values count, were refined after results on those cases had been seen, though nothing was fitted to them."}, "values": {"stable_charges": null, "transition_levels": null}}}, "explaining_quantities": {"about": "These are for the first supercell, and the charges that came out stable, except those whose energy is only an estimate. Each functional relaxes from the last one's structure, and stops once it's predicted to gain under 8 meV more (16 in r²SCAN, after its first step), so distances may be a few hundredths of an Å off its own minimum, or still the last one's. One k-point can split bonds that should be equal, by as much as 6% for a soft centre in a narrow gap, and so a splitting of that size doesn't show a real distortion. A guest's move off its site may be false too. Orbitals are Kohn–Sham ones at the supercell's one k-point, which misses the band edges, and count from that functional's own valence-band top with no correction for the cell's charge, so they aren't transition levels. The nearest atoms needn't all be bonded.", "host_band_edges_on_r²SCAN's_structure_with_the_mean_potentials_aligned": {"r²SCAN": {"valence_band_top_eV": 0.0, "conduction_band_bottom_eV": 3.41}, "HSE06": {"valence_band_top_eV": -0.56, "conduction_band_bottom_eV": 3.61}}, "r²SCAN": {"moments_and_shares": "within VASP's atomic spheres", "by_charge": {"+4": {"is_settled": false, "nearest_atoms_Å": {"O": [1.96, 2.0, 2.01, 2.11, 2.13]}, "largest_move_of_a_host_atom_Å": 0.51, "the_cell's_moment_μB": 0, "highest_filled_orbital": {"eV": -0.09, "percent_on_the_guest": 3}, "lowest_empty_orbital": {"eV": 1.5, "percent_on_the_guest": 43}}, "+2": {"is_settled": false, "nearest_atoms_Å": {"O": [1.99, 2.04, 2.06, 2.09]}, "largest_move_of_a_host_atom_Å": 0.85, "the_cell's_moment_μB": 0, "highest_filled_orbital": {"eV": 0.55, "percent_on_the_guest": 34}, "lowest_empty_orbital": {"eV": 2.87, "percent_on_the_guest": 50}}, "0": {"is_settled": false, "nearest_atoms_Å": {"O": [1.99, 2.06], "Te": [2.54, 2.67]}, "largest_move_of_a_host_atom_Å": 0.85, "the_cell's_moment_μB": 0, "highest_filled_orbital": {"eV": 0.9, "percent_on_the_guest": 70}, "lowest_empty_orbital": {"eV": 3.38, "percent_on_the_guest": 9}}, "-2": {"is_settled": false, "nearest_atoms_Å": {"O": [2.06], "Te": [2.46, 2.52, 2.69]}, "largest_move_of_a_host_atom_Å": 1.02, "the_cell's_moment_μB": 0, "highest_filled_orbital": {"eV": 0.8, "percent_on_the_guest": 25}, "lowest_empty_orbital": {"eV": 2.92, "percent_on_the_guest": 28}}, "-3": {"is_settled": false, "nearest_atoms_Å": {"O": [2.07], "Te": [2.51, 2.52, 2.63]}, "largest_move_of_a_host_atom_Å": 1.07, "moment_on_the_guest_μB": 0.21, "highest_filled_orbital": {"eV": 2.11, "percent_on_the_guest": 28}, "lowest_empty_orbital": {"eV": 2.71, "percent_on_the_guest": 29}}}}, "HSE06": {"moments_and_shares": "Hirshfeld's and Voronoi's, in our DFT code", "by_charge": {"+4": {"is_settled": false, "nearest_atoms_Å": {"O": [1.94, 1.96, 1.97, 2.09, 2.09]}, "largest_move_of_a_host_atom_Å": 0.54, "the_cell's_moment_μB": 0, "highest_filled_orbital": {"eV": -0.14}, "lowest_empty_orbital": {"eV": 2.51, "percent_on_the_guest": 38}}, "+2": {"is_settled": false, "nearest_atoms_Å": {"O": [1.97, 2.03, 2.03, 2.06]}, "largest_move_of_a_host_atom_Å": 0.86, "the_cell's_moment_μB": 0, "highest_filled_orbital": {"eV": 0.56, "percent_on_the_guest": 28}, "lowest_empty_orbital": {"eV": 4.05, "percent_on_the_guest": 24}}, "0": {"is_settled": false, "nearest_atoms_Å": {"O": [1.98, 2.03], "Te": [2.5, 2.67]}, "largest_move_of_a_host_atom_Å": 0.86, "the_cell's_moment_μB": 0, "highest_filled_orbital": {"eV": 0.78, "percent_on_the_guest": 44}, "lowest_empty_orbital": {"eV": 4.19, "percent_on_the_guest": 7}}, "-2": {"is_settled": false, "nearest_atoms_Å": {"O": [2.04], "Te": [2.43, 2.51, 2.72]}, "largest_move_of_a_host_atom_Å": 1.06, "the_cell's_moment_μB": 0, "highest_filled_orbital": {"eV": 0.8, "percent_on_the_guest": 22}, "lowest_empty_orbital": {"eV": 3.67, "percent_on_the_guest": 24}}, "-3": {"is_settled": false, "nearest_atoms_Å": {"O": [2.05], "Te": [2.52, 2.53, 2.66]}, "largest_move_of_a_host_atom_Å": 1.03, "moment_on_the_guest_μB": 0.32, "highest_filled_orbital": {"eV": 2.37, "percent_on_the_guest": 26}, "lowest_empty_orbital": {"eV": 3.52, "percent_on_the_guest": 26}}}}}, "structure": {"host": {"relaxed_in": "r²SCAN", "relaxed_by": "our DFT code", "cell": {"a": 4.844, "c": 7.703}, "sites": [["Te", "4a", 0.0299, 0.0299, 0], ["O", "8b", 0.1388, 0.2619, 0.1841]], "starting_structure": "a measured one from the Crystallography Open Database"}, "defect_in_r²SCAN": {"supercell_vectors_Å": [[-9.689, 0.0, 0.0], [0.0, -9.689, 0.0], [-4.844, -4.844, 7.703]], "the_16_nearest_atoms_from_the_guest_by_charge_Å": {"+4, not settled": [["O", -1.09, -1.61, 0.23], ["O", -1.69, 0.81, 0.69], ["O", -1.11, 0.21, -1.66], ["O", 0.77, -0.67, 1.85], ["O", 1.01, 1.66, -0.86], ["Te", 2.61, -0.08, -0.51], ["Te", -2.86, -0.08, -0.78], ["Te", -0.32, 2.66, 1.6], ["Te", -0.48, -2.75, 1.67], ["O", 3.01, 0.96, 0.97], ["Te", -0.04, 2.34, -2.36], ["O", 1.54, -1.31, -2.78], ["O", 1.15, -3.25, -0.95], ["Te", -0.04, -2.74, -2.33], ["O", -0.85, 3.63, 0.08], ["Te", 2.02, -0.11, 3.23]], "+2, not settled": [["O", -0.13, -1.14, -1.63], ["O", -0.23, 1.11, 1.7], ["O", 1.66, -1.21, 0.17], ["O", -2.01, 0.59, -0.06], ["Te", -2.06, -0.73, 1.38], ["Te", 1.29, 2.36, -0.96], ["Te", 1.24, -2.78, -0.97], ["O", 2.97, 1.17, -0.41], ["Te", -1.41, -0.45, -2.91], ["O", 2.27, 0.36, 2.38], ["O", 0.3, 0.83, -3.26], ["Te", 3.44, -0.04, 0.96], ["Te", 0.98, 1.9, 2.91], ["O", -0.19, -3.34, 1.54], ["O", 1.65, 3.43, 0.55], ["O", -0.61, -1.51, 3.49]], "0, not settled": [["O", -1.08, -1.45, 0.83], ["O", 0.91, 1.65, -0.83], ["Te", -2.47, 0.58, -0.13], ["Te", 2.66, 0.09, 0.07], ["O", 0.89, -0.7, 2.59], ["O", -1.76, 1.38, -1.78], ["Te", 0.06, -2.42, -1.88], ["O", -2.16, 1.64, 1.47], ["O", 1.57, -1.15, -2.49], ["O", 1.23, -2.92, -0.49], ["Te", -0.38, 2.63, 1.94], ["Te", -0.28, -2.45, 2.19], ["Te", -0.13, 2.58, -2.11], ["O", 2.96, 1.32, 1.45], ["O", -0.76, 3.75, 0.46], ["O", 0.38, 1.46, -3.56]], "-2, not settled": [["O", 1.97, 0.49, -0.37], ["Te", -0.61, 1.05, -2.14], ["Te", -2.34, -0.89, 0.25], ["Te", -0.61, 1.24, 2.3], ["O", -0.93, -2.64, 0.69], ["Te", 2.6, -1.24, 0.2], ["O", -1.95, -0.55, -2.07], ["O", -1.37, 2.38, 1.01], ["O", -2.38, -0.12, 2.08], ["O", 0.82, -1.98, 2.57], ["O", 0.31, -0.04, -3.4], ["O", 1.19, 2.26, -2.27], ["O", 1.26, -2.43, -2.16], ["O", 3.15, -0.38, 1.83], ["O", -3.69, 0.66, -0.27], ["O", 0.75, 2.65, 2.58]], "-3, not settled": [["O", 2.0, 0.45, -0.31], ["Te", -0.45, 1.13, -2.19], ["Te", -2.29, -1.04, 0.08], ["Te", -0.59, 1.01, 2.36], ["Te", 2.53, -1.34, 0.22], ["O", -1.53, 2.14, 1.17], ["O", -1.95, -0.77, -2.04], ["O", -0.84, -2.89, 0.56], ["O", -2.41, -0.42, 2.11], ["O", 1.27, 2.2, -2.27], ["O", 1.11, -2.44, -2.12], ["O", 0.7, -2.1, 2.61], ["O", 0.26, -0.03, -3.52], ["O", 0.74, 2.47, 2.57], ["O", 3.12, -0.54, 1.86], ["O", -3.73, 0.45, -0.27]]}}}, "notes": {"on all the methods": ["Charges from +4 to −4 were calculated, in a supercell of 48 atoms whose images lie 9.7 Å apart. There, at one mean-value k-point, away from Γ, VASP relaxed 33 defect structures with PBEsol, and then, with r²SCAN, the best at each charge that the defect held. A relaxation stops, often at its first step in the second functional, once it is predicted to gain under 4 meV more in the first or 8 meV in the second (16 after its first step), and that gain is counted. One that runs out of steps may have up to 50 meV left. The size correction (after Kumagai and Oba) uses a static permittivity of 19 to 24 by axis.", "Only its likeliest places were calculated, so a lower one may have been missed.", "A guest that takes a host atom's site, and leaves that atom between the others, can count as this defect too, but the search often misses such forms. The values aren't compared with those of the two as separate defects, which may cost less.", "Every value leaves out spin–orbit coupling, which in r²SCAN narrows the host's gap by 0.09 eV (3%). It is strong in the 5d shell of Pt, so any level or spin that involves that shell is less sure.", "The host was relaxed with its symmetry kept. On a coarser k-mesh that both codes took, VASP's gap with the supercell's PAW files differs from our DFT code's in HSE06 by +0.014 eV (+0.3%), and in DD-RSH-CAM by −0.061 eV (−1.2%). The conduction-band bottom is set by our DFT code's gap, so depths below it from VASP's cells would change by as much against VASP's own.", "DD-RSH-CAM's share of exact exchange comes from the electronic permittivity in r²SCAN, and wasn't made self-consistent. Fitted to the screening in the random-phase approximation on r²SCAN's bands, its inverse range is 1.34 Å⁻¹.", "The search can miss a lower structure. In the quickest 59 settled defects of a random sample, twelve further random starting structures at each charge that they held lowered the least energy at some Fermi level by over 0.1 eV in 8, in r²SCAN's first supercell, and by up to 1.3 eV (26% of that gap). This record's search had no such random structures.", "To scale any error here, 0.1 eV is 2.4% of this crystal's gap in HSE06. The tests and other runs of ours that the methods' notes cite mostly used earlier builds of the programs."], "on r²SCAN": ["The band edges are HSE06's, by our DFT code, 4.2 eV apart, with the top placed by VASP. Aligned by the mean electrostatic potential, HSE06's valence-band top lies 0.56 eV below r²SCAN's, and its conduction-band bottom 0.20 eV above r²SCAN's, whose gap is 3.41 eV with the supercell's settings. Unless it is said below, a deep level stays put while those edges move, so its depth changes by that edge's shift.", "The defect's levels aren't settled, since at a charge of −4 a rearrangement reached the far half of the cell. Started from the same rearrangement, the perfect supercell gains nothing that matters in PBEsol, so the rearrangement is the defect's own, and reaches too far for this cell.", "The study goes on without counting those runs of the defect, so none of the numbers below is settled. As the Fermi level rises through the gap, the defect's charge goes from +4 to +2, then 0, then −2, then −3. (+4/+2) lies 1.00 eV above the valence-band top and 3.16 eV below the conduction-band bottom. It takes more than one electron at once (negative U), and there the charge +3 lies 0.14 eV higher. (+2/0) lies 2.01 eV above the valence-band top and 2.16 eV below the conduction-band bottom.", "At a charge of +4, it has 5 O at 1.96 to 2.13 Å. At a charge of +2, it has 4 O at 1.99 to 2.09 Å, and one Te atom has moved 0.9 Å away from it. At a charge of 0, it has 2 O at 1.99 to 2.06 Å, and one O atom has moved 0.9 Å away from it. At a charge of −2, it has 1 O at 2.06 Å and 1 Te at 2.46 Å, and 2 O atoms have moved 1.0 Å away from it. At a charge of −3, with one unpaired electron and 52% of the atoms' spin on one Pt and one Te, it has 1 O at 2.07 Å and 2 Te at 2.51 Å, and 2 O atoms have moved 0.9 to 1.1 Å away from it.", "Where the energy is below zero, the defect would form until it had moved the Fermi level.", "At a charge of +1 the defect can capture a hole from the valence-band top, which frees 2.39 eV. Its luminescence isn't settled, since in one parabola the forces would account for under half of the relaxation within the cell (as where a bond forms or breaks, or more rarely where one k-point sets the two states' unlike orientations apart in energy). The atoms then move, by 22.1 amu^½ Å in mass-weighted distance. Any error in HSE06's gap passes into these energies. This capture is at the level (+2/+1), 2.39 eV above the valence-band top and 1.77 eV below the conduction-band bottom. That isn't among the levels above, since the state at a charge of +1 misses being stable by 0.39 eV where it comes nearest. In that state, with one unpaired electron and 62% of the atoms' spin on one Pt, it has 3 O at 2.01 to 2.29 Å.", "At a charge of −4 at least one starting structure didn't settle, or moved atoms too far out for this cell, and is left out. Where Pt has a partly filled d or f shell, its levels are less sure, since r²SCAN misplaces such a shell.", "These further numbers aren't settled. Another state at a charge of −4 isn't counted, since a rearrangement reached the far half of the cell. If it is counted, then by r²SCAN's own states, at +4, +3, +2, +1, 0, −1, −2, −3 and −4, (−2/−4) lies 1.14 eV below the conduction-band bottom.", "The chemical potentials rest on energies at 0 K in r²SCAN, by our DFT code, of the elements, the host and any competing phases, each relaxed within its symmetry and searched for lower magnetic states in small cells. Those phases were picked from lists of known and predicted crystals by earlier calculations and learned potentials' estimates, so one may have been missed. Unmeasured cells that seem to be only the host with a little of the guest weren't counted.", "No charge more positive than +4 was calculated, though it may reach one, so a level may be missing, and the formation energy too high.", "Only the nearest neighbours are listed, so longer bonds may be left out."], "on HSE06": ["The defect's levels aren't settled, since at a charge of −4 a rearrangement reached the far half of the cell. Started from the same rearrangement, the perfect supercell gains nothing that matters in PBEsol, so the rearrangement is the defect's own, and reaches too far for this cell. The study goes on without counting those runs of the defect, so none of the numbers below is settled.", "Our DFT code then relaxed the perfect cell and ten of the defect's structures in HSE06, on the same lattice. The perfect cell's atoms moved by up to 0.02 Å, which gained 0.09 eV, and the defect's structures were given the same moves beforehand. The valence-band top and the gap of 4.20 eV are HSE06's by our DFT code for the crystal's own cell, whose atoms were relaxed likewise, but on a k-mesh and with its symmetry kept. That widened the gap by 0.03 eV.", "At each structure's end our DFT code searched for a lower electronic state, with the net spin free. The atoms were held in that search, so it can miss a state that is lower only once they have moved. For the states that count it found none more than 0.03 eV lower.", "As the Fermi level rises through the gap, the defect's charge goes from +4 to +2, then 0, then −2, then −3. (+4/+2) lies 0.81 eV above the valence-band top and 3.38 eV below the conduction-band bottom. It takes more than one electron at once (negative U), and there the charge +3 lies 0.21 eV higher. (+2/0) lies 1.98 eV above the valence-band top and 2.22 eV below the conduction-band bottom. It takes more than one electron at once (negative U), and there the charge +1 lies 0.43 eV higher. (0/−2) lies 2.81 eV above the valence-band top and 1.38 eV below the conduction-band bottom. It takes more than one electron at once (negative U), and there the charge −1 lies 0.83 eV higher. (−2/−3) lies 3.40 eV above the valence-band top and 0.80 eV below the conduction-band bottom.", "At a charge of +4, it has 5 O at 1.94 to 2.09 Å. At a charge of +2, it has 4 O at 1.97 to 2.06 Å, and one Te atom has moved 0.9 Å away from it. At a charge of 0, it has 2 O at 1.98 to 2.03 Å, and one O atom has moved 0.9 Å away from it. At a charge of −2, it has 1 O at 2.04 Å and 1 Te at 2.43 Å, and 2 O atoms have moved 1.0 to 1.1 Å away from it. At a charge of −3, with one unpaired electron and 54% of the atoms' spin on one Pt and one Te, it has 1 O at 2.05 Å, and 2 O atoms have moved 1.0 Å away from it.", "The defect's own relaxation in HSE06 gained 0.09 eV at +4, 0.05 eV at +3, 0.05 eV at +2, 0.04 eV at +1, 0.04 eV at 0, 0.07 eV at −1, 0.07 eV at −2 and 0.16 eV at −3.", "At a charge of +1 the defect can capture a hole from the valence-band top, which frees 2.41 eV. Its luminescence isn't settled, since in one parabola the forces would account for under half of the relaxation within the cell (as where a bond forms or breaks, or more rarely where one k-point sets the two states' unlike orientations apart in energy). The atoms then move, by 22.1 amu^½ Å in mass-weighted distance. Any error in HSE06's gap passes into these energies. This capture is at the level (+2/+1), 2.41 eV above the valence-band top and 1.78 eV below the conduction-band bottom. That isn't among the levels above, since the state at a charge of +1 misses being stable by 0.43 eV where it comes nearest. In that state, with one unpaired electron and 61% of the atoms' spin on one Pt, it has 3 O at 1.99 to 2.30 Å.", "At a charge of −4 at least one starting structure didn't settle, or moved atoms too far out for this cell, and is left out. Where Pt has a partly filled d or f shell, its levels are less sure, since its starting structures and spins come from semilocal functionals, and a hybrid too can misplace such a shell.", "These further numbers aren't settled. A state at a charge of −4 isn't counted, since a rearrangement reached the far half of the cell before the hybrid's own relaxation. A state at a charge of −4 isn't counted, since in the hybrid even the atoms far from the defect moved a long way. If they are counted, then by HSE06's own states, at +4, +3, +2, +1, 0, −1, −2, −3 and −4, (−2/−4) lies 1.22 eV below the conduction-band bottom, and the uncounted state at a charge of −4 misses being stable by 0.92 eV.", "No charge more positive than +4 was calculated, though it may reach one, so a level may be missing, and the formation energy too high.", "Only the nearest neighbours are listed, so longer bonds may be left out."], "on DD-RSH-CAM": ["The defect's levels aren't settled, since at a charge of −4 a rearrangement reached the far half of the cell. Started from the same rearrangement, the perfect supercell gains nothing that matters in PBEsol, so the rearrangement is the defect's own, and reaches too far for this cell. The study goes on without counting those runs of the defect, so none of the numbers below is settled.", "Our DFT code then relaxed the perfect cell and ten of the defect's structures in DD-RSH-CAM, on the same lattice. The perfect cell's atoms moved by up to 0.05 Å, which gained 0.74 eV, and the defect's structures were given the same moves beforehand. The valence-band top and the gap of 4.97 eV are DD-RSH-CAM's by our DFT code for the crystal's own cell, whose atoms were relaxed likewise, but on a k-mesh and with its symmetry kept. That widened the gap by 0.08 eV. DD-RSH-CAM's share of exact exchange falls from 100% at short range to 20% at long range, which is the inverse of the crystal's electronic permittivity, and is half way between at 0.4 Å.", "At each structure's end our DFT code searched for a lower electronic state, with the net spin free. The atoms were held in that search, so it can miss a state that is lower only once they have moved. For the states that count it found none more than 0.03 eV lower.", "Its levels in DD-RSH-CAM aren't settled, since not every run finished soundly.", "That puts (+4/+2) 3.16 eV, (+2/0) 2.16 eV, (0/−2) 1.33 eV and (−2/−3) 0.71 eV below HSE06's conduction-band bottom.", "These further numbers aren't settled. A state at a charge of −4 isn't counted, since a rearrangement reached the far half of the cell before the hybrid's own relaxation. A state at a charge of −4 isn't counted, since in the hybrid even the atoms far from the defect moved a long way. If they are counted, then by DD-RSH-CAM's own states, at +4, +3, +2, +1, 0, −1, −2, −3 and −4, (+4/+2) lies 1.05 eV above the valence-band top, (+2/0) lies 2.39 eV above the valence-band top, (0/−2) lies 1.69 eV below the conduction-band bottom, (−2/−4) lies 1.58 eV below the conduction-band bottom and the uncounted state at a charge of −4 misses being stable by 1.01 eV."]}, "run_times": ["HSE06 single point, with a search for lower states, in our DFT code, 2 runs (48 to 49 atoms): 112 to 151 s each on 8 vCPUs (AMD EPYC).", "HSE06 relaxation, with a search for lower states, in our DFT code, 13 runs (48 to 49 atoms): 140 to 1,969 s each on 8 vCPUs (AMD EPYC, Intel Xeon).", "HSE06 band edges of the host in our DFT code (12 atoms): 13 s on 16 vCPUs (AMD EPYC).", "HSE06 relaxation of the host's own cell in our DFT code (12 atoms): 64 s on 8 vCPUs (Intel Xeon).", "HSE06 band edges of the host in our DFT code (12 atoms): 73 s on 8 vCPUs (Intel Xeon).", "DD-RSH-CAM single point, with a search for lower states, in our DFT code (48 atoms): 201 s on 8 vCPUs (AMD EPYC).", "DD-RSH-CAM relaxation, with a search for lower states, in our DFT code, 11 runs (48 to 49 atoms): 189 to 4,517 s each on 8 vCPUs (AMD EPYC, Intel Xeon).", "DD-RSH-CAM band edges of the host in our DFT code (12 atoms): 32 s on 16 vCPUs (AMD EPYC).", "DD-RSH-CAM relaxation of the host's own cell in our DFT code (12 atoms): 380 s on 8 vCPUs (Intel Xeon).", "DD-RSH-CAM band edges of the host in our DFT code (12 atoms): 66 s on 8 vCPUs (AMD EPYC)."]}